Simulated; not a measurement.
{"formula": "SrUO3", "space_group": "Pnma", "property": "effective masses", "method": {"name": "r²SCAN+U without spin–orbit coupling or phonons, as the bare bands' conductivity masses, averaged over each edge's carriers at 300 K", "program": "The DFT code and BoltzTraP2 26.3.1"}, "notes": ["A carrier's mass is the harmonic mean over directions.", "The distance to the next band is the least at one k-point, among the states within 0.1 eV of the edge.", "A density-of-states mass is that of one band with both spins which would hold as many carriers.", "The moments are held in their order, which a real crystal may have lost at 300 K. Another order, even of nearly the same energy, can halve or double a heavy mass.", "These masses can depend strongly on the U, and with the same U two codes differed by a quarter in one of our tests. Real carriers in such a crystal may hop as small polarons, which are left out.", "In reality an actinide's 5f bands are much changed by spin–orbit coupling and by correlation, which are left out, so the figures for any edge that is made of them are only a rough guide.", "The remaining notes are on the crystal's structure and ground state.", "The ground state's moments on uranium are the spins alone, without the orbital moments that spin–orbit coupling brings. The real moments on uranium, and their order, may be quite different, or they may vanish.", "In our tests on UO₂, CeO₂ and CeF₃, the gap in r²SCAN+U was about 1 to 3 eV too narrow (against the measured gaps in Chen and Kaltsoyannis, J. Phys. Chem. C 126, 11426, 2022; Lukens et al., Chemical Science, 2023; and Itoh et al., Journal of Luminescence, 2009).", "r²SCAN+U can choose the wrong magnetic order, or give one to a crystal that really has none."], "caution": "Some of these results are doubtful; see the notes after them.", "values": {"electron_mass_mₑ": 2.2, "electron_masses_by_direction_mₑ": {"along c": 1.8, "along b": 2.3, "along a": 2.9}, "electron_density_of_states_mass_mₑ": 1.5, "effective_density_of_conduction_states_at_300_K_per_cm3": 4.7e+19, "conduction_bottom_at": "Γ", "distance_to_the_next_conduction_band_of_its_spin_eV": 0.02, "distance_to_the_conduction_bottom_of_the_other_spin_eV": 0.96, "hole_mass_mₑ": 3.3, "hole_masses_by_direction_mₑ": {"along c": 2.6, "along b": 3.6, "along a": 3.8}, "hole_density_of_states_mass_mₑ": 1.9, "effective_density_of_valence_states_at_300_K_per_cm3": 6.6e+19, "valence_top_at": "Γ", "distance_to_the_next_valence_band_of_its_spin_eV": 0.05, "distance_to_the_valence_top_of_the_other_spin_eV": 2.98}, "structure": {"cell": {"a": 6.229, "b": 8.629, "c": 6.007}, "sites": [["Sr", "4c", 0.0478, 0.25, 0.4874], ["U", "4a", 0, 0, 0], ["O", "4c", 0.4472, 0.25, 0.6098], ["O", "8d", 0.1998, 0.5586, 0.7019]], "relaxed_in": "r²SCAN+U (U = 1 eV on uranium)", "starting_structure": "a calculated one from the Alexandria database"}, "ground_state": {"method": "r²SCAN+U", "program": "dft", "energy_above_hull_meV_per_atom": 23, "magnetic_order": "ferromagnetic"}, "notes_on_the_results": {"notes": ["The gap of these bands, 1.10 eV, is well under HSE06's, 2.41, so their edges may be other states than the real ones, or have other shapes."], "on_the_method": {"known_error": "We have no test on magnets or on bands as narrow as its holes', whose masses depend strongly on the functional and the U, and whose real carriers often hop as small polarons."}}, "run_times": {"this_property": ["r²SCAN+U single point with band energies, 5 runs (20 atoms, 180 k-points, spin-polarised): from 1.8 min (bands at 42 k-points) to 3.9 min (bands at 320 k-points) on 16 vCPUs (Intel Xeon), summing to 13 min.", "BoltzTraP2, band interpolation and Boltzmann transport (20 atoms, 9 bands, 288 irreducible k-points): 4 s on 4 vCPUs (AMD EPYC).", "Together these used 3.6 vCPU-hours."]}}